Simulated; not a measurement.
{"formula": "Co2TaTe3", "space_group": "P2_1/m", "property": "orbital make-up of the electronic states", "method": {"name": "r²SCAN+rVV10, with Löwdin's projections of the states", "program": "our DFT code", "known_error": "In our tests on 61 crystals, our DFT code and VASP agreed within 0.05 eV on a centre and 1 point on a share nine times in ten, but another choice of orbitals often changes a share by 10 to 60% of itself, and typically moves a centre by 0.1 eV, or by 0.3 for an early metal's d and 0.7 for a metal's p."}, "notes": ["Our DFT code projects the states on free atoms' orbitals, made orthogonal by Löwdin's method, and our own script averages over energy, so counts and shares are approximate.", "A shell's centre is the mean energy of the middle 80% of its filled states, over all its element's atoms, and its marks are the means around their 10% and 90% points. Its count includes its share of the bonds, so a formally empty shell has one too.", "Energies are from the Fermi level, and states are counted down to −12 eV, or −17 for Ta 5d, Te 5s and Te 5p. A shell may have gaps between its marks, so its centre is a mean and needn't be a level. Weight in a distant band can pull a mark far out, and the centre too.", "Densities of states are of both spins, and are converged to about 5%, except beside narrow peaks and in dips. Those at the Fermi level are averaged over about 0.1 eV, so beside a steep edge they take in its tail.", "The rest of the states lies in shells that aren't named, such as most elements' outer s, or in no orbital, as between the atoms. Most metals' empty p shells aren't projected on, so their neighbours' counts and shares take in part of that weight.", "These states are calculated without spin–orbit coupling, which would split Ta 5d and Te 5p.", "The remaining notes are on the crystal's structure and ground state.", "r²SCAN+rVV10 can give a metal moments that are too large, or that the real one lacks, and can choose the wrong order.", "r²SCAN puts the magnetic metals Cr, Fe and Co too low in energy beside many of their compounds, so this crystal's energy above the hull may be too high."], "caution": "The crystal's structure or ground state is in some doubt; see the notes after the results.", "structure": {"cell": {"a": 7.576, "b": 3.743, "c": 10.224, "beta": 108.69}, "sites": [["Co", "2e", 0.0294, 0.25, 0.4282], ["Co", "2e", 0.5894, 0.25, 0.0832], ["Ta", "2e", 0.2006, 0.25, 0.6983], ["Te", "2e", 0.5772, 0.25, 0.8286], ["Te", "2e", 0.7296, 0.25, 0.4998], ["Te", "2e", 0.9485, 0.25, 0.1645]], "relaxed_in": "r²SCAN+rVV10", "starting_structure": "a calculated one from the Alexandria database"}, "values": {"filled_shells": {"Co 3d": {"electrons_per_atom": 7.9, "centre_eV": -2.23, "lower_mark_eV": -4.2, "upper_mark_eV": -0.7}, "Ta 5d": {"electrons_per_atom": 4.1, "centre_eV": -2.97, "lower_mark_eV": -7.2, "upper_mark_eV": -0.8}, "Te 5s": {"electrons_per_atom": 1.8, "centre_eV": -11.83, "lower_mark_eV": -12.8, "upper_mark_eV": -7.0}, "Te 5p": {"electrons_per_atom": 4.3, "centre_eV": -3.62, "lower_mark_eV": -5.8, "upper_mark_eV": -1.2}}, "states_at_the_fermi_level_per_eV_per_atom": 0.25, "mean_states_per_eV_per_atom_in_ranges_from_the_fermi_level": {"−1.5 to 0 eV": 0.89, "−0.3 to 0 eV": 0.36, "0 to 0.3 eV": 0.28, "0 to 1.5 eV": 0.5}, "shares_at_the_fermi_level_percent": {"Co 3d": 52, "Te 5p": 25, "Ta 5d": 17, "Te 5s": 1, "the rest": 6}, "states_at_the_fermi_level_per_eV_per_atom_of_its_element": {"Co 3d": 0.4, "Ta 5d": 0.25, "Te 5s": 0.004, "Te 5p": 0.12}}, "ground_state": {"method": "r²SCAN+rVV10", "program": "our DFT code", "energy_above_hull_meV_per_atom": 62, "magnetic_order": "antiferromagnetic", "kind_of_order_is_decided_in_this_method": false}, "notes_on_the_results": {"notes": ["Within 1.5 eV of the Fermi level the density of states, per eV and atom and averaged over about 0.1 eV, is highest (1.27) at the lower end of that range. Within 1.5 eV of the Fermi level it is lowest (0.24) at +0.05 eV.", "The remaining notes are on the crystal's structure and ground state.", "The magnetic order is undecided, since the lowest states are too close to rank with confidence."]}, "run_times": {"this_property": ["Our DFT code, r²SCAN+rVV10 single point with density of states (24 atoms, 120 k-points, 630-point k-mesh for the density of states, spin-polarised): 7.8 min on 16 vCPUs (Intel Xeon)."]}}